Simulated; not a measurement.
{"formula": "AlSiSe", "space_group": "R-3m", "property": "dielectric response", "method": {"name": "r²SCAN perturbation theory for the field, and r²SCAN+rVV10 finite displacements for the vibrations, at 0 K", "program": "dft", "known_error": "In our tests against measurements, in r²SCAN, electronic permittivities of main-group and closed-shell compounds were typically 4% too high (65 crystals), and static ones under 20 were 4% off (85, mostly measured at room temperature)."}, "notes": ["In our tests on crystals that have gaps under 1.5 eV and no Pb or Bi, the electronic permittivity was up to 40% off.", "The indices and the reflectance, at normal incidence, hold well below the gap and above the vibrations, and the polarisability is by Clausius and Mossotti's relation. A single permittivity is a mean over directions, and the single index and the reflectance follow from the mean electronic permittivity. The principal indices are listed lowest first, and the birefringence is their spread.", "Tensors have x along a and y in the plane of a and b, and a Born tensor is that of the atom at its site's listed position, with a row for each direction of the field.", "The listed frequencies are harmonic, at Γ and transverse, with each degenerate set given once. Stability away from Γ wasn't calculated.", "The remaining notes are on the crystal's structure and ground state.", "The gap in r²SCAN+rVV10 is typically 20 to 30% too narrow, by our tests."], "structure": {"cell": {"a": 3.802, "c": 33.659}, "sites": [["Al", "6c", 0, 0, 0.2508], ["Si", "6c", 0, 0, 0.1787], ["Se", "6c", 0, 0, 0.3831]], "relaxed_in": "r²SCAN+rVV10", "starting_structure": "a calculated one, made by putting other elements into a structure from the Materials Project or the Crystallography Open Database and relaxing it with the learned potential PET-OMat"}, "values": {"static_permittivity": 8.6, "electronic_permittivity": 7.05, "ionic_permittivity": 1.54, "refractive_index": 2.66, "principal_refractive_indices": [2.404, 2.773, 2.773], "birefringence": 0.369, "reflectance_below_the_gap": 0.205, "electronic_polarisability_Å3_per_formula_unit": 11.2, "static_permittivity_tensor": [[9.77, 0, 0], [0, 9.77, 0], [0, 0, 6.26]], "electronic_permittivity_tensor": [[7.69, 0, 0], [0, 7.69, 0], [0, 0, 5.78]], "born_charges_e": [{"site": "Al", "mean": 2.03, "tensor": [[2.31, 0, 0], [0, 2.31, 0], [0, 0, 1.49]]}, {"site": "Si", "mean": -0.23, "tensor": [[-0.12, 0, 0], [0, -0.12, 0], [0, 0, -0.44]]}, {"site": "Se", "mean": -1.8, "tensor": [[-2.18, 0, 0], [0, -2.18, 0], [0, 0, -1.04]]}], "infrared_active_frequencies_cm-1": [94, 213, 295, 447], "permittivity_that_each_adds": [0.0, 0.05, 1.38, 0.11], "other_optical_frequencies_cm-1": [56, 108, 297, 349, 502, 504], "highest_polar_longitudinal_frequency_cm-1": 459}, "ground_state": {"method": "r²SCAN+rVV10", "program": "dft", "energy_above_hull_meV_per_atom": 0, "magnetic_order": "none"}, "notes_on_the_results": {"notes": ["Of the 1.54 that the ions add to the mean permittivity, 1.38 comes from the vibration at 295 cm⁻¹ (kinetic energy 76% Al and 24% Se). The polar vibrations' mean frequency, weighted by what each adds and taken over inverse squares, is 301 cm⁻¹. That leaves out those under 295 cm⁻¹, which together add only 0.05.", "The lowest optical vibration's kinetic energy is 77% Se and 23% Al, and the highest one's 65% Si and 34% Al.", "The structure's symmetry forbids piezoelectricity."]}, "run_times": {"this_property": ["r²SCAN+rVV10 finite-difference Γ-point phonons with their ground state (6 atoms, 98 k-points): 15 s on 16 vCPUs (AMD EPYC).", "r²SCAN DFPT permittivity and Born charges with their ground state (6 atoms, 98 k-points, 392-point k-mesh for the density and further k-points of its own for the field's response): 52 s on 4 vCPUs (AMD EPYC).", "Together these used 7.5 vCPU-minutes."]}}